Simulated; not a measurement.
{"film": "amorphous Ga–Zn oxide (Ga:Zn = 5:1)", "defect": "an oxygen vacancy", "method": "Plane-wave PAW DFT in VASP 6.6.1, with the potentials In_d, Ga_d_GW, Zn, O and H, at 450 eV, in a periodic amorphous cell of about 72 metal atoms, made self-consistent at the one k-point (¼, ¼, ¼). Each run begins with a rough one in PBEsol, which in a charged cell gives a BRMIX warning, as it starts from neutral atoms. Every run is a single point at a structure that r²SCAN relaxed in our DFT code, in a cell that a learned potential had quenched. A defect's structure is a minimum from a search about one site. It needn't be the lowest there, nor its charge the stable one. The cell has one defect for about 100 O, and a uniform background cancels any charge. Its O are matched to the perfect film's by the least movement, which also names any vacant site, and a distance from the defect is from the nearest of that site and its H. r²SCAN and LAK are meta-GGAs, and HSE06 is a screened hybrid. A quadrupole coupling, as NMR sees it, is C_Q = eQV_zz/h, where V_zz is the largest principal value in size of the electric field gradient at the nucleus, with the atoms at rest and no spin. η is that tensor's asymmetry, from 0 to 1, and near 1 the sign of C_Q means little. Q is 2.85783 for ²H, −25.58 for ¹⁷O, 772 for ¹¹⁵In, 107 for ⁷¹Ga and 122 for ⁶⁷Zn, in mb (Pyykkö, Mol. Phys. 116, 1328, 2018), the last good to 8%. The cores are frozen, so their polarisation is left out. The atoms described are any H, any hydroxyl's O, the nearest metal to any H on metal and, where electrons are trapped, the nearby metal or pair of metals whose spheres gain most s electrons in r²SCAN. Beside an H, those must also match the metals that hold the electrons in our DFT code. If that leaves no O or no metal, the most changed one is added, which is that within 4 Å whose 1s level the defect moves most, up or down. In, Ga and Zn count as bonded to O within 2.65, 2.35 and 2.5 Å, and to H within 2.45, 2.2 and 2.25, and H to O within 1.3.", "film's_making": "The film is modelled by 8 cubic, periodic and stoichiometric cells of 174 atoms, with no surface and no hydrogen of their own. A learned potential cooled each from a melt, at 10 K/ps from 1,900 to 700 K, at no pressure. r²SCAN relaxed the cells to zero pressure, though a cube keeps a shear stress of about 1 GPa, and aged them: it put a vacancy (neutral, and +2) or a proton at each O, or a hydride beside each metal atom, relaxed, undid that and relaxed again, and kept any form that was over 0.04 eV lower with no O–O or metal–metal bond. A wider search can still find lower ones. A sputtered or ALD film isn't made so, and its structure may differ.", "known_errors": "Against PySCF's r²SCAN with all electrons in 11 small molecules, the gradients at In, Ga and Zn were on average 10 to 12% too small with the usual potentials, and 2 to 4% with semicore ones, which free the next s and p shells. With either they were about 4% too small at O, and 3% too large at H. In four cells of amorphous InGaZnO₄, semicore potentials raised In's by 10%, Ga's by 9% and Zn's by 4%. No value here is corrected for that. In five defects' cells with the usual potentials, a cutoff of 600 eV or four k-points moved an element's in r²SCAN by under 1% on average. No larger cell was tried, and no second code has repeated a film.", "lab_check": "Against seven measured couplings of Zn, Ga and O in crystalline oxides and hydroxides, r²SCAN's median miss was 20%, which misses our bar of 15%, LAK's 20% and HSE06's 18%. r²SCAN's were 20 to 26% too small at three Ga, 43% at the one Zn, and up to 17% too large at three O. With semicore potentials, which we tried afterwards, its median miss was 18%. We found none at In or H, or in a film.", "series": "Quadrupole couplings: oxygen vacancies in amorphous Ga–Zn oxide (Ga:Zn = 5:1)", "cell": {"name": "cell 2, site 108", "atoms_with_no_defect": "Ga60 Zn12 O102", "side_Å": 12.89, "film's_density_g/cm³": 5.2}, "charge": "0", "metals_about_the_vacant_site_in_the_perfect_film": "Ga3", "atoms_within_4_Å_of_the_defect_or_described_below,_by_their_numbers_in_this_cell,_xyz_in_Å": "the vacant site: 0.00 0.00 0.00; Ga 8: 0.93 0.98 -0.62; Ga 47: -1.47 0.65 -0.36; O 157: 1.80 -0.13 0.61; Ga 20: 0.68 -0.50 2.01; O 117: -1.03 -1.35 2.17; O 88: -2.34 0.81 1.32; O 153: 1.65 0.84 -2.31; O 85: 1.62 2.54 0.13; O 125: -2.69 -0.51 -1.28; O 104: 1.21 -2.05 -2.04; O 119: 0.88 1.16 2.81; Ga 27: 1.06 -0.70 -3.18; O 74: -2.64 2.04 -0.85; Ga 51: 2.07 2.35 1.92; O 137: -0.72 -0.30 -3.59; O 123: 1.35 -2.05 2.79; Ga 35: -2.69 -0.50 2.55; Ga 41: -2.08 -1.28 -2.85; O 107: 0.48 -3.76 1.01; Zn 67: 3.77 -0.48 1.05", "nuclei": [{"nucleus": "¹⁷O of atom 153", "is": "the most changed O within 4 Å", "neighbours_(and_how_many_O_each_metal_has)": "Ga at 1.84 Å (3 O), Ga at 1.86 Å (4 O), Zn at 1.87 Å (4 O)", "from_the_defect_Å": 2.96, "in_the_perfect_film": "Ga at 1.77 Å (4 O), Zn at 1.86 Å (4 O), Ga at 1.88 Å (4 O)", "moved_from_there_Å": 0.13, "in_the_perfect_film_in_r²SCAN": {"C_Q_MHz": 5.12, "η": 0.55}, "C_Q_MHz": {"r²SCAN": 5.24, "LAK": 4.81, "HSE06": 5.45}, "η": {"r²SCAN": 0.46, "LAK": 0.45, "HSE06": 0.44}}, {"nucleus": "⁷¹Ga of atom 47", "is": "a metal with a share of the trapped electrons", "neighbours": "O at 1.88, 1.90 and 1.91 Å; nearest metal Ga at 2.44 Å", "from_the_defect_Å": 1.65, "in_the_perfect_film": "O at 1.79, 1.82, 1.83 and 1.83 Å; nearest metal Ga at 2.77 Å", "moved_from_there_Å": 0.39, "s_electrons_gained_in_r²SCAN": 0.11, "in_the_perfect_film_in_r²SCAN": {"C_Q_MHz": 14.2, "η": 0.95}, "C_Q_MHz": {"r²SCAN": -32.6, "LAK": -33.8, "HSE06": -33.9}, "η": {"r²SCAN": 0.25, "LAK": 0.24, "HSE06": 0.25}}, {"nucleus": "⁷¹Ga of atom 8", "is": "a metal with a share of the trapped electrons", "neighbours": "O at 1.84, 1.87 and 1.87 Å; nearest metal Ga at 2.44 Å", "from_the_defect_Å": 1.49, "in_the_perfect_film": "O at 1.77, 1.84, 1.86 and 1.88 Å; nearest metal Ga at 2.70 Å", "moved_from_there_Å": 0.56, "s_electrons_gained_in_r²SCAN": 0.05, "in_the_perfect_film_in_r²SCAN": {"C_Q_MHz": -24.7, "η": 0.97}, "C_Q_MHz": {"r²SCAN": 13.4, "LAK": 14.0, "HSE06": 14.0}, "η": {"r²SCAN": 0.55, "LAK": 0.67, "HSE06": 0.58}}], "other_atoms_within_4_Å": {"columns": "the atom (and its neighbours), its distance from the defect in Å, C_Q in MHz in the perfect film in r²SCAN, the same here in r²SCAN, LAK and HSE06, and η here in r²SCAN", "rows": ["O 157 (Ga2Zn, was Ga3Zn) 1.90 -1.34 5.30 5.04 5.40 0.32", "Ga 20 (4 O, was 5 O) 2.18 -17.2 22.3 22.4 23.1 0.72", "O 117 (Ga3) 2.76 5.67 5.74 5.28 5.99 0.21", "O 88 (Ga3) 2.81 4.39 4.51 4.13 4.72 0.43", "O 85 (Ga2Zn) 3.02 4.12 4.39 4.04 4.61 0.38", "O 125 (Ga3) 3.02 4.41 4.88 4.59 5.00 0.60", "O 104 (Ga2) 3.14 -5.08 -5.19 -4.84 -5.38 0.90", "O 119 (Ga3) 3.17 5.24 5.78 5.42 5.98 0.69", "Ga 27 (4 O) 3.43 -20.5 -18.3 -18.2 -19.2 0.34", "O 74 (Ga4, was Ga3) 3.44 4.88 1.91 1.76 2.03 0.60", "Ga 51 (4 O) 3.67 24.4 -17.5 -17.5 -18.0 0.62", "O 137 (Ga2Zn) 3.67 5.61 5.95 5.58 6.10 0.26", "O 123 (Ga4, was Ga3) 3.72 4.11 3.09 2.92 3.22 0.19", "Ga 35 (4 O) 3.74 20.5 23.2 -23.1 -24.0 1.00", "Ga 41 (4 O) 3.75 30.4 26.7 26.8 27.6 0.39", "O 107 (Ga3) 3.93 4.59 4.71 4.39 4.89 0.29", "Zn 67 (4 O, was 5 O) 3.94 11.1 15.5 15.8 15.7 0.89"]}, "run_times": ["r²SCAN ground state, with core levels and field gradients, in VASP, 2 runs (173 to 174 atoms): 493 to 624 s each on 16 vCPUs (AMD EPYC, Intel Xeon).", "LAK ground state, with core levels and field gradients, in VASP (173 atoms): 566 s on 16 vCPUs (Intel Xeon).", "HSE06 ground state, with core levels and field gradients, in VASP (173 atoms): 2,738 s on 16 vCPUs (Intel Xeon)."]}